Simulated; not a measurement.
{"step": "NHNH* → 2 NH*", "face": "Ir(100)", "about": "Part of a network of reactions for the thermal atomic layer deposition of Ir on itself. The slab was cut from the crystal at rev-vdW-DF2's lattice (a = 3.859 Å), and is 7.7 Å thick, with its lowest 60% of atoms held. In rev-vdW-DF2 its surface energy is 22% above that of the lowest face that was tried, (111). In rev-vdW-DF2's tests of this slab with Cl, CO and an adatom, a finer k-mesh than the energies' moved an energy of adsorption by up to 0.009 eV (0.5%), a wider cell (where the site was the same) by 0.02 eV (0.9%), and more held layers by 0.06 eV (3.3%), where the percentages are of those energies' mean size. This face is as it was cut. A real clean Ir(100) takes on a denser, nearly hexagonal top layer, which many adsorbates undo, and which wasn't calculated.", "method": "Plane-wave PAW DFT in our DFT code. rev-vdW-DF2 made the structures and vibrations, from starts that learned potentials proposed, and r²SCAN+rVV10, optB88-vdW and RPBE are single points on those structures. optB88-vdW is close kin to rev-vdW-DF2, so their agreement shows little, and RPBE has no dispersion, so it binds large fragments too weakly. A star marks what is adsorbed. Each fragment is alone in its cell on a clean face, where a film that grows is crowded and rough. Energies are electronic, with no zero-point energy unless they say so. The slab is Ir80, with its lowest 48 atoms held, in a cell of 1.19 nm² by 22.5 Å, with a dipole correction. Its k-mesh is 2×2 shifted for structures and 3×3 shifted for energies, which are extrapolated from a Gaussian smearing of 0.2 eV. Each energy had a search for lower electronic states. rev-vdW-DF2's also tested for a magnet, and the other methods have spin only where it found one. Wavenumbers are with the slab held still, so by the reduced mass the stretch of a bond to one of its atoms is too low, by up to about half where that atom is much the lighter. Reactants and products are each at their lowest found, and apart, from runs that aren't among those timed here. Free molecules and solids were relaxed in rev-vdW-DF2 too, in cells and meshes of their own, and each method has one cutoff for them and the slab. Atoms count as bonded within 1.22 times the sum of their covalent radii plus 0.1 Å, and hollows of different stacking aren't told apart.", "search": "The learned potential PET-MAD began 18 scans and 40 guesses with the bonds half made, and refined the lowest, which it also tried at 24 other places. Another learned potential climbed from 32 copies of the lowest tops. DFT tried 1 of the lowest paths, and a lower one may exist. Moves between sites and conformers are taken to be faster than the step. One calculator jumped between all these structures, which is the likely cause of any warning on its trajectory's energy.", "known_errors": ["Against 15 barriers of small molecules on Ru, Rh, Ir and NiAl, derived from measurements (three are those of functionals that match molecular beams, one of them RPBE), the mean absolute error was 0.41 eV (46% of the mean size) in rev-vdW-DF2, 0.50 (55%) in r²SCAN+rVV10, 0.35 (39%) in optB88-vdW and 0.16 (18%) in RPBE. On average rev-vdW-DF2 put the 7 from the gas 0.56 eV (77%) too low, the 5 splittings on the surface 0.29 eV (31%) too low and the 3 recombinations 0.28 eV (22%) too high. In rev-vdW-DF2, 29 differences between them of over 0.2 eV (0.87 on average) were 58% off, and 86% had the right sign. So rev-vdW-DF2 missed our pass mark (0.2 eV and 25%, with differences under 50% off and 85% right in sign). RPBE met it. Trends between faces are barely tested. No measured case had a halogen, a precursor or a large ligand, or was on Mo or a silicide.", "A random 162 steps were searched again on PET-MAD alone, about three times as hard and from another seed. In rev-vdW-DF2 its top was over 0.1 eV lower (about 14% of a typical barrier) in 24, and that much higher in 11. Only 10 of the lower ones were converged saddles that lead to the products, and those were at most 0.5 eV lower.", "As a test of the program alone, VASP made r²SCAN+rVV10 single points on the same structures for 1099 steps of smaller fragments without spin. Its barriers differed from our DFT code's by a mean 0.004 eV (0.6% of their mean size), and by at most 0.03."], "outcome": "The top is a saddle that was converged on DFT's forces, with a negative curvature along its mode. DFT relaxations from its two sides gave the structures before and after it. Those could stop at 0.05 eV/Å, so either may be a shelf and no true minimum.", "top_above_the_reactants_eV": {"rev-vdW-DF2": 0.55, "r²SCAN+rVV10": 0.62, "optB88-vdW": 0.51, "RPBE": 0.55, "range": "0.11 eV, 20% of their mean size (0.11 eV without RPBE)"}, "top_above_the_free_molecule_eV": {"rev-vdW-DF2": -2.71, "r²SCAN+rVV10": -2.99, "optB88-vdW": -2.65, "RPBE": -1.7, "range": "1.29 eV, 51% of their mean size (0.34 eV without RPBE)", "signs": "agree"}, "reaction_energy_eV": {"rev-vdW-DF2": -0.54, "r²SCAN+rVV10": -0.63, "optB88-vdW": -0.51, "RPBE": -0.46, "range": "0.17 eV, 32% of their mean size (0.12 eV without RPBE)", "signs": "agree"}, "rates": {"about": "By transition-state theory, at kT/h over the highest in free energy of the top and the two sides, with no tunnelling, diffusion or count of equivalent paths. Where two fragments meet, a constant is per site, and is to be multiplied by both coverages. The adsorbate's atoms vibrate harmonically on a rigid slab, with imaginary modes and those under 50 cm⁻¹ raised to that, which understates the entropy of what is loosely bound.", "°C": [200, 300, 400], "forward": {"rev-vdW-DF2_zero_point_change_to_the_top_eV": -0.11, "rev-vdW-DF2_prefactor_over_the_top_at_300_°C_per_s": "1.3e+13", "log10_rate_constant_per_s": {"rev-vdW-DF2": [8.4, 9.3, 9.9], "r²SCAN+rVV10": [7.6, 8.6, 9.4], "optB88-vdW": [8.8, 9.7, 10.2], "RPBE": [8.4, 9.3, 9.9], "range": [1.2, 1.1, 0.8], "range_without_RPBE": [1.2, 1.1, 0.8]}}, "backward": {"rev-vdW-DF2_zero_point_change_to_the_top_eV": -0.02, "rev-vdW-DF2_prefactor_over_the_top_at_300_°C_per_s": "3.2e+12", "log10_rate_constant_per_s": {"rev-vdW-DF2": [1.1, 3.1, 4.5], "r²SCAN+rVV10": [-0.6, 1.7, 3.3], "optB88-vdW": [1.9, 3.7, 5.0], "RPBE": [1.9, 3.8, 5.1], "range": [2.5, 2.1, 1.8], "range_without_RPBE": [2.5, 2.0, 1.7]}}, "from_the_gas": {"about": "Of an ideal gas that is trapped at every collision, and then either leaves or takes this step, on 15 sites a nm².", "collisions_per_site_and_s_at_10_Pa": [15000.0, 13000.0, 12000.0], "log10_chance_per_collision": {"rev-vdW-DF2": [0.0, 0.0, 0.0], "r²SCAN+rVV10": [0.0, 0.0, 0.0], "optB88-vdW": [0.0, 0.0, 0.0], "RPBE": [0.0, 0.0, 0.0], "range": [0.0, 0.0, 0.0], "range_without_RPBE": [0.0, 0.0, 0.0]}}}, "in_rev-vdW-DF2": {"apart": {"NHNH*": "N to 2 Ir (×2)", "NH*": "N to 4 Ir"}, "along_the_path": {"before": {"eV_against_the_top_on_the_structures_mesh": -0.55, "parting_N1–N3_Å": 1.45, "bonded": "N to 2 Ir (×2)"}, "top": {"eV_against_the_top_on_the_structures_mesh": 0.0, "parting_N1–N3_Å": 2.04, "bonded": "N to 2 Ir (×2)"}, "after": {"eV_against_the_top_on_the_structures_mesh": -0.58, "parting_N1–N3_Å": 3.11, "bonded": "N to 2 Ir (×2)"}}, "at_the_top": {"bonds_to_the_slab_Å": {"N1–Ir(s)": [1.97, 1.97], "N3–Ir(s)": [1.97, 1.97]}, "own_bonds_Å": {"N1–H2": 1.03, "N3–H4": 1.03}, "bader_charge_e": -0.79, "bader_charges_e": {"N1": -0.79, "H2": 0.4, "N3": -0.79, "H4": 0.4}, "work_function_eV": {"clean": 5.81, "with_it": 5.16}, "d_band_centre_of_the_bonded_atoms_when_clean_eV": -2.02, "largest_move_of_a_slab_atom_Å": 0.12, "wavenumbers_cm-1": "401i 283 453 485 497 565 582 665 791 817 3361 3362", "structure_Å": "N1 0.00 0.00 1.41; H2 0.00 -0.24 2.41; N3 0.00 2.04 1.41; H4 0.00 2.29 2.41; Ir(s) 1.43 -0.36 0.10; Ir(s) -1.43 -0.36 0.10; Ir(s) 1.43 2.40 0.10; Ir(s) -1.43 2.40 0.10"}}, "notes": ["No barrier was sought between the gas and its adsorbed state."], "run_times": ["a search for a fragment's poses with the learned potential PET-MAD (84 atoms): 155 s on 16 vCPUs (Intel Xeon).", "a search for a step's saddles with the learned potential PET-MAD (84 atoms): 528 s on 16 vCPUs (Intel Xeon).", "rev-vdW-DF2 search for a saddle and its ends in our DFT code, with the learned potential PET-MAD choosing the steps (84 atoms): 547 s on 16 vCPUs (Intel Xeon).", "rev-vdW-DF2 relaxation of a slab in our DFT code (80 atoms): 58 s on 16 vCPUs (Intel Xeon).", "rev-vdW-DF2 single point on a slab in our DFT code, with a search for lower electronic states, 3 runs (80 to 84 atoms): 42 to 520 s each on 16 vCPUs (AMD EPYC).", "r²SCAN+rVV10 single point on a slab in our DFT code, with a search for lower electronic states, 2 runs (80 to 84 atoms): 184 to 190 s each on 16 vCPUs (AMD EPYC).", "optB88-vdW single point on a slab in our DFT code, with a search for lower electronic states, 2 runs (80 to 84 atoms): 94 to 99 s each on 16 vCPUs (Intel Xeon).", "RPBE single point on a slab in our DFT code, with a search for lower electronic states, 2 runs (80 to 84 atoms): 41 to 84 s each on 16 vCPUs (AMD EPYC, Intel Xeon).", "searches for saddles and their ends with a learned potential, and not DFT (84 atoms): 8 s on one shared H100.", "rev-vdW-DF2 force constants of an adsorbate by finite differences in our DFT code (84 atoms): 619 s on 16 vCPUs (AMD EPYC)."]}